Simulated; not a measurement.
{"formula": "LaScAl6", "space_group": "P-6m2", "property": "relaxed structure and formation energy", "method": {"name": "r²SCAN", "program": "dft", "known_error": "On alloys and other crystals with few anions or none in our tests, it missed measured formation enthalpies by 0.05 eV per atom and volumes by 1.5% on average. Its competing phases and elements may have used any of our builds. Put on one zero, their energies agreed within 0.13 meV per atom in nine of ten, but about one magnetic run in fifty ended in another state."}, "notes": ["A learned potential took the relaxation's first steps, and DFT finished it. No distortion of lower symmetry was looked for, except any that an order of spins or orbitals brings, so the crystal may be unstable against one.", "The hull is built from a list of measured and predicted phases of these elements, in the same method. Most of those were relaxed by a learned potential and then loosely by DFT, which in a few left the potential's cell as it was.", "In our tests the cohesive energies of 22 transition metals missed by 0.4 eV per atom on average, and a compound carries its elements' errors in proportion.", "The states at the Fermi level are averaged over about 0.1 eV.", "A label such as Al1 counts that element's sites, in the structure's order.", "The formation energy is relative to double hcp La, hcp Sc (ferromagnetic in r²SCAN, unlike the real metal; the moments lower that metal by about 40 meV per Sc atom) and fcc Al.", "Our list of phases has no other structure of this formula, so none was compared."], "structure": {"cell": {"a": 6.34, "c": 4.574}, "sites": [["La", "1a", 0, 0, 0], ["Sc", "1d", "1/3", "2/3", 0.5], ["Al", "3j", 0.5167, 0.4833, 0], ["Al", "3k", 0.8075, 0.1925, 0.5]], "relaxed_in": "r²SCAN", "before_relaxation": {"source": "a calculated one from the Open Quantum Materials Database", "space_group": "P-6m2", "cell": {"a": 6.342, "c": 4.59}, "sites": [["La", "1a", 0, 0, 0], ["Sc", "1d", "1/3", "2/3", 0.5], ["Al", "3j", 0.5147, 0.4853, 0], ["Al", "3k", 0.8088, 0.1912, 0.5]]}}, "values": {"formation_energy_eV_per_atom": -0.381, "energy_above_hull_meV_per_atom": 99, "cohesive_energy_eV_per_atom": 4.07, "band_gap_eV": 0.0, "states_at_fermi_level_per_eV_per_atom": 0.38, "unenhanced_sommerfeld_coefficient_mJ_per_K2_per_mol_of_atoms": 0.91, "density_g_per_cm3": 3.61, "volume_Å3_per_atom": 19.9, "magnetic_order": "none", "dimensions_of_bonding": 3, "is_polar": false, "nearest_neighbours_Å": {"Al–Al": 2.68, "Sc–Al": 3.05, "La–Al": 3.11}, "neighbours": {"La": "12 Al (6 at 3.11 and 6 at 3.18 Å) [distorted anticuboctahedron]", "Sc": "12 Al (6 at 3.05 and 6 at 3.18 Å) [distorted anticuboctahedron]", "Al1": "6 Al (4 at 2.79 and 2 at 2.85 Å), 2 Sc at 3.05 Å and 2 La at 3.18 Å", "Al2": "6 Al (2 at 2.68 and 4 at 2.79 Å), 2 La at 3.11 Å and 2 Sc at 3.18 Å"}, "lowest_mixture_of_other_formulas": [{"formula": "LaAl3", "space_group": "P6_3/mmc", "share_of_atoms": 0.5, "formation_energy_eV_per_atom": -0.481, "structure_is_from": "the Materials Project"}, {"formula": "ScAl3", "space_group": "Pm-3m", "share_of_atoms": 0.5, "formation_energy_eV_per_atom": -0.481, "structure_is_from": "the Materials Project"}], "energy_above_that_mixture_meV_per_atom": 99}, "notes_on_the_results": {"notes": ["No lower state came from starting with parallel or opposed spins."]}, "run_times": {"relaxation_and_ground_state": ["The learned potential PET-MAD, first guess at the structure, which DFT may not use (8 atoms): 10 s on 4 vCPUs (Intel Xeon).", "r²SCAN single point, 6 runs: from 9 s (8 atoms, 80 k-points, spin-polarised) to 16 s (16 atoms, 144 k-points, spin-polarised, light settings) on 4 vCPUs (AMD EPYC), summing to 69 s.", "r²SCAN single point, 2 runs (16 atoms, 144 k-points, spin-polarised, light settings): 9 to 12 s each on 16 vCPUs (AMD EPYC).", "r²SCAN relaxation (8 atoms, 288 k-points, 5 steps): 13 s on 4 vCPUs (AMD EPYC).", "r²SCAN single point with band energies (8 atoms, 324 k-points, bands at 148 k-points): 17 s on 4 vCPUs (AMD EPYC).", "Together these used 13 vCPU-minutes."]}}